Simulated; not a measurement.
{"formula": "Cd3ZnTe4", "space_group": "I-42m", "property": "point defect", "of": {"defect": "Li on Zn's site"}, "method": {"name": "DD-RSH-CAM supercell at one k-point, with the atoms held where r²SCAN+rVV10 left them after a search in PBEsol, and corrected for its size", "program": "VASP 6.6.1, with our DFT code for the band gap and the permittivities, and pydefect 0.10.1 for the correction", "known_error": "Four deep acceptors' levels were 0.4 to 1.2 eV deeper than measured."}, "notes": ["Charges from +1 to −1 were calculated, in a supercell of 48 atoms whose images lie 12.0 Å apart. There, at one mean-value k-point, away from Γ, VASP relaxed seven defect structures with PBEsol, and then, with r²SCAN+rVV10, the best at each charge that the defect held. A relaxation stops, often at its first step in the second functional, once it is predicted to gain under 4 meV more in the first or 8 meV in the second, and that gain is counted. One that runs out of steps may have up to 50 meV left. The size correction (after Kumagai and Oba) uses a static permittivity of 10.4 to 10.5 by axis.", "This Li has no valence electron left to give once the defect's charge is −1, so at +1 the further holes are on the host's atoms, some of which may have formed a new bond. Only the nearest neighbours are listed, so longer bonds may be left out.", "The remaining notes are on the crystal's structure and ground state.", "The gap in r²SCAN+rVV10 is typically 20 to 30% too narrow, by our tests.", "With spin–orbit coupling a gap in r²SCAN+rVV10 is usually too narrow, so it needn't be nearer the real one than the gap without."], "caution": "Some of these results are doubtful; see the notes after them.", "structure": {"cell": {"a": 6.409, "c": 12.79}, "sites": [["Cd", "2a", 0, 0, 0], ["Cd", "4d", 0, 0.5, 0.25], ["Zn", "2b", 0, 0, 0.5], ["Te", "8i", 0.2377, 0.2377, 0.3803]], "relaxed_in": "r²SCAN+rVV10", "starting_structure": "a calculated one from the Alexandria database"}, "values": {"host_band_gap_eV": 2.12, "stable_charges": [1, -1], "further_charges_may_be_stable": true, "transition_levels": [{"charges": "+1/-1", "above_valence_band_eV": 0.08, "below_conduction_band_eV": 2.04}]}, "ground_state": {"method": "r²SCAN+rVV10", "program": "our DFT code", "energy_above_hull_meV_per_atom": 4, "magnetic_order": "none"}, "notes_on_the_results": {"notes": ["VASP then ran DD-RSH-CAM on three of the defect's structures and on the perfect cell, with the atoms held. Those are the states that were stable in r²SCAN or might become so, and the hybrid hasn't tested any other charge. The valence-band top is the perfect cell's highest level, moved by r²SCAN's step from its k-point to the true top, and the gap of 2.1 eV is DD-RSH-CAM's by our DFT code. These values leave out spin–orbit coupling, which narrows the ground state's gap by 0.27 eV. DD-RSH-CAM's share of exact exchange falls from 100% at short range to 13% at long range, which is the inverse of the crystal's electronic permittivity, and is half way between at 0.4 Å.", "As the Fermi level rises through the gap, the defect's charge goes from +1 to −1. (+1/−1) lies 0.08 eV above the valence-band top and 2.04 eV below the conduction-band bottom. It takes more than one electron at once, but there the charge 0 lies 0.02 eV higher by a hydrogen-like estimate, so near that a negative U isn't shown.", "Counting from the valence-band top, the study from r²SCAN+rVV10's energies, in HSE06's gap of 1.7 eV, has (0/−1) shallow, about 0.062 eV from the valence-band top by a hydrogen-like model.", "At a charge of −1, it has 4 Te at 2.68 Å, where Zn had 4 Te at 2.64 Å. At a charge of +1, it has 4 Te at 2.57 to 2.76 Å, where Zn had 4 Te at 2.64 Å, and lies 0.5 Å off the site, and 2 Te atoms have moved 0.8 Å off their sites.", "In DD-RSH-CAM some of the charge is in a band at a charge of 0, so that state is left out.", "These further numbers aren't settled. A state at a charge of 0 isn't counted, since some of the charge is in a band. If it is counted, then by DD-RSH-CAM's own states, at +1, 0 and −1, (0/−1) lies 0.30 eV above the valence-band top. The energy of so spread a hole depends on the cell. At its one k-point, the perfect crystal's highest filled level lies 0.11 eV below the valence-band top, and the hole gains up to 0.21 eV by exchange with itself.", "A charge of 0 came out stable in r²SCAN, and here its energy is only an estimate, so the level that skips it may be false.", "The level (+1/−1) lies so near the valence-band top that the charge +1 may not be stable."]}, "run_times": {"this_property": ["Our DFT code, r²SCAN DFPT permittivity and Born charges with their ground state (8 atoms, 5×5×5 k-mesh, 7×7×7 k-mesh for the density and further k-points of its own for the field's response): 1.8 min on 4 vCPUs (AMD EPYC).", "Our DFT code, RPA@r²SCAN dielectric matrix at one q-point with its ground state (8 atoms, 4 k-points, 1,096 empty bands, 150 eV screening cutoff): 28 s on 16 vCPUs (AMD EPYC).", "Our DFT code, DD-RSH-CAM single point (8 atoms, 75 k-points): 62 s on 16 vCPUs (AMD EPYC).", "Our DFT code, r²SCAN single point, 2 runs (8 atoms): 5 s (32 k-points) and 12 s (147 k-points) on 4 vCPUs (Intel Xeon).", "Our DFT code, r²SCAN single point with band energies, 3 runs (8 atoms): from 6 s (32 k-points, bands at 3 k-points) to 19 s (32 k-points, bands at 39 k-points) on 4 vCPUs, summing to 40 s.", "Our DFT code, HSE06 single point (8 atoms, 75 k-points): 46 s on 16 vCPUs (Intel Xeon).", "Our DFT code, r²SCAN DFPT Γ-point phonons, permittivity and Born charges with their ground state (8 atoms, 5×5×5 k-mesh, 7×7×7 k-mesh for the density and further k-points of its own for the field's response): 4.1 min on 4 vCPUs (Intel Xeon 6975P-C).", "pydefect, finite-size charge corrections, 8 runs: 2 to 4 s each on 4 vCPUs, summing to 27 s.", "Its runs, timed or not, include those on the perfect crystal, and the semilocal search for the defect's structures."]}}